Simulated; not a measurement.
{"film": "amorphous In–Ga–Zn oxide (In:Ga:Zn = 1:3:2)", "defect": "one N in place of an O", "series": "N atoms in place of O in amorphous In–Ga–Zn oxide (In:Ga:Zn = 1:3:2), from site to site", "method": "Plane-wave PAW DFT in our DFT code, at the one k-point (¼, ¼, ¼) and at the film's own fixed lattice. r²SCAN found the structures, with the middle of a smooth cutoff at 330 eV in the searches and then at 540 eV. HSE06, DD-PBE0 and HISS are single points at those structures, at 510 eV. DD-PBE0 has 1/ε∞ = 0.294 of exact exchange, by the film's calculated ε∞, and HISS is a double range-separated hybrid. An even number of electrons was relaxed without spin, and then tested for a lower magnetic state in r²SCAN, but not in the hybrids. \"HSE06, relaxed\" is no single point, but has each structure converged again in HSE06. At each charge DFT relaxed starting structures about the site. Where a first round of those gave a form of the wanted sort, with an even number of electrons, a learned potential proposed more. The lowest form of that sort was taken, which needn't be the lowest in the cell. Where hops were searched, it then settled, step by step, into any lower minimum that it reaches with its charge kept, either over less than 0.2 eV or, if that minimum is no hop away, by a way no higher than its lowest hop. The film wasn't annealed about it. At −1 it's the ion N³⁻ at the chosen O's site, or within 2.5 Å of it. At 0 that N has one hole, and at +1 it's bonded to a neighbouring O, wherever the two then lie. A lone N with two holes, or one that is bonded to several O, wasn't searched. A single hole counts as trapped if two atoms have at least 0.45 of its spin in r²SCAN, by Hirshfeld's moments. r²SCAN tends to spread a hole, and to distort the film too little about it. It may find none where a hybrid would, and the hybrids' single points may bind one too weakly. That, or a missed form, would make the correlation energy U too low. A formation energy has the Fermi level at the same method's conduction edge, counts N from ½N₂ and O from ½O₂ at rest, and has Kumagai and Oba's correction for a charge's images. A level (q/q′) is the Fermi level at which those charges' lowest forms tie. Unless they say otherwise, levels are counted from the same method's conduction edge in the perfect cell, with its atoms at rest, so a positive one is in the band. The valence edge is that cell's highest filled level, and a level under it means that the holes would rather be in the band. Two charges' forms may lie at different places, and what is calculated from both then includes the energy of that move. The edges are from a 2×2×2 mesh through Γ. Electrons that spread over more than a quarter of the atoms are the band's, and give no value. Atoms' charges and spins, lengths and harmonic wavenumbers are r²SCAN's, the last with all but the defect's own atoms held. A free energy adds the ideal gases, those atoms' modes and an O₂'s spin states, less the chosen O's three modes for each O of the film that those atoms include or replace, and no other change in the film's vibrations or edges. To see whether the glass itself had relaxed, each of r²SCAN's forms was undone and relaxed, which can miss a gain. A form one hop away wasn't, and may include one. It's the end of a hop that was recorded, and others may end lower. In, Ga and Zn count as bonded to O, F or N within 2.65, 2.35 and 2.5 Å, and to Cl within 0.35 more. Two anions are bonded within 2.1 Å, or 2.3 with Cl. A metal's count of O leaves out an added O₂. Its bond to O is broken or made if it passes that length by 0.15 Å on both sides. Coordinates are in Å from the middle of the defect's anions, or from the O that has most of a lone hole, as are a form's distances to the chosen site and to other forms. The film's change leaves out any atom that is added or taken out, with its bonds.", "film's_making": "The film is modelled by 8 cubic, periodic and stoichiometric cells of 168 atoms, with no surface and no hydrogen of their own. A learned potential cooled each from a melt, at 10 K/ps from 1,900 to 700 K, at no pressure. r²SCAN relaxed the cells to zero pressure, though a cube keeps a shear stress of about 1 GPa, and aged them: it put a vacancy (neutral, and +2) or a proton at each O, or a hydride beside each metal atom, relaxed, undid that and relaxed again, and kept any form that was over 0.04 eV lower with no O–O or metal–metal bond. A wider search can still find lower ones. A sputtered or ALD film isn't made so, and its structure may differ.", "known_errors": "At 30 sites of ten such defects in three compositions, r²SCAN's search was repeated with up to twice the starts and other random shakes. Of their 55 forms, 51 kept their energy within 0.05 eV. The other four differed by 0.3 to 0.5 eV (20 to 35% of r²SCAN's mean gap), two each way, so a search can miss a lower form. In cells four times as large, relaxed again in r²SCAN at the lower cutoff and with no new search, 55 formation energies moved by 0.13 eV, and 39 levels by 0.12 (root mean squares; both about 9% of that gap). Those of charged added O, of two holes and of two trapped electrons moved by up to 0.5. At the same structures, 16 r²SCAN levels differed in VASP by 0.04 eV, and 47 formation energies by 0.08 (root mean squares; 3 and 6% of that gap). From each method's conduction edge, 27 two-electron levels of added O, and of N, F or Cl in an O's place, lay on average 0.60 eV higher in r²SCAN than in the RPA with G₀W₀'s edge, and 0.42 higher in HSE06 (20 and 14% of G₀W₀'s gap). DD-PBE0's and HISS's differed from the RPA's by 2 and 4% of it (root mean squares).", "lab_check": "No energy or level of this defect in an amorphous film was compared with a measurement, so those and their trends with composition are unchecked. In crystals, the enthalpies of making Zn₃N₂, GaN and InN from their metals' oxides and N₂, with O₂ given off, were compared with measured ones, at 298 K and with r²SCAN's harmonic modes. HSE06's were 8% too low (0.39 eV for each N; a root mean square), which misses our bar of 0.2 eV, DD-PBE0's 8%, r²SCAN's 6% and HISS's 3%. HSE06's changes between metals were off by 22% of the measured changes, within our bar of 50%. In crystalline ZnO, the (0/−1) level's depth under the conduction edge was compared with a measured optical threshold. HSE06's was 45% too shallow (0.95 eV), which misses our bar of 0.3 eV, r²SCAN's 72%, DD-PBE0's 30% and HISS's 27%, though a threshold can overstate a level's depth. There HSE06 puts most of the neutral form's hole on N, as is observed. The level's change between oxides is unchecked. HSE06's gap of amorphous InGaZnO₄ is 21% under measured ones, and DD-PBE0's and HISS's are 8 to 9% over.", "cell": {"atoms": "In12 Ga36 Zn24 O96", "side_Å": 12.78, "film's_density_g/cm³": 5.48}, "site": "cell 3, site 119 (InGaZn), an O that was chosen at random, apart from its cell's others", "that_O_in_the_perfect_film": {"its_metals_(and_how_many_O_each_has)": "Ga at 1.84 Å (4 O), Zn at 1.88 Å (3 O), In at 2.22 Å (6 O)", "Bader_charge_e": -1.3, "electron's_potential_energy_over_the_mean_at_O_eV": -0.0, "atoms_within_3.5_Å_of_it_xyz": "O 0.00 0.00 0.00; Ga 1.32 -1.06 0.74; Zn -0.36 -0.28 -1.82; In -1.60 1.39 0.68; O -2.72 -0.21 -0.21; O 2.69 -1.06 -0.64; O 1.28 -0.87 2.62; O 1.05 -2.86 0.54; Ga -2.43 -1.95 0.31; O -0.87 1.35 2.69; O -0.35 3.08 0.58; O 1.93 1.68 -1.91; Ga 3.03 0.81 -0.74; Zn -0.66 -0.73 3.07; O 2.88 1.01 1.08; O -1.74 -1.93 1.98; O -1.78 0.49 -2.79; O 0.89 -1.01 -3.07; Zn 0.76 3.11 -1.04"}, "cell's_gap_eV": {"r²SCAN": 1.78, "HSE06": 2.94, "DD-PBE0": 4.08, "HISS": 3.87, "HSE06, relaxed": 3.0}, "calculated_static_permittivity_in_the_correction": 11.3, "charges": [{"charge": "+1", "starting_structures": "33", "it_is": "N bonded to an O", "bonds": ["O–N at 1.558 Å"], "its_anions": [{"atom": "O", "its_metals_(and_how_many_O_each_has)": "Ga at 1.86 Å (4 O), Zn at 2.04 Å (5 O)", "Bader_charge_e": -0.93}, {"atom": "N", "its_metals_(and_how_many_O_each_has)": "Ga at 1.95 Å (4 O), Zn at 1.99 Å (3 O), In at 2.27 Å (5 O)", "Bader_charge_e": -0.9}], "from_the_chosen_site_Å": 1.25, "film's_change": {"furthest_move": "O by 1.23 Å", "move_over_0.5_Å": "3 O and 1 Zn", "bonds_broken": "1 Ga–O and 1 Zn–O", "bonds_made": "2 Zn–O"}, "atoms_within_3.5_Å_xyz": "O -0.41 -0.48 0.45; N 0.41 0.48 -0.45; Ga 2.12 -0.26 0.12; Ga -1.78 -1.07 -0.67; Zn 0.05 0.04 2.37; In -1.03 2.18 -0.06; Zn 0.40 0.54 -2.44; O -2.34 0.65 -0.96; O 1.83 -2.11 -0.10; O 1.99 -0.12 2.01; O -0.26 2.21 1.97; O -1.06 -2.54 -1.58", "its_own_atoms'_wavenumbers_cm⁻¹": [719, 664, 598, 463, 311, 269], "formation_energy_eV": {"r²SCAN": 6.0, "HSE06": 6.22, "DD-PBE0": 6.76, "HISS": 6.88, "HSE06, relaxed": 6.25}, "of_which_the_images'_correction_in_r²SCAN_eV": 0.12, "to_add_for_a_free_energy_eV": {"against": "1 bar of N₂ and 0.2 bar of O₂"}}, {"charge": "0", "starting_structures": "7, of which 1 shared their charge with a band, or had no bond to hold it and 5 spread the hole over many atoms", "its_anions": [{"atom": "N", "its_metals_(and_how_many_O_each_has)": "Zn at 1.90 Å (3 O), Ga at 1.90 Å (3 O), In at 2.21 Å (5 O)", "Bader_charge_e": -1.14, "spin": 0.77}], "atoms_with_at_least_0.1_of_the_hole's_spin": [{"atom": "N", "its_metals_(and_how_many_O_each_has)": "Zn at 1.90 Å (3 O), Ga at 1.90 Å (3 O), In at 2.21 Å (5 O)", "Bader_charge_e": -1.14, "spin": 0.77, "is_the_defect's_own_atom": true}], "from_the_chosen_site_Å": 0.09, "film's_change": {"furthest_move": "Zn by 0.54 Å", "move_over_0.5_Å": "1 Zn", "bonds_broken": "1 Ga–O", "bonds_made": "1 Zn–O"}, "atoms_within_3.5_Å_xyz": "N 0.00 0.00 0.00; Zn -0.14 -0.10 -1.89; Ga 1.33 -1.14 0.73; In -1.56 1.43 0.65; O -2.71 -0.21 -0.25; O 1.70 1.49 -1.80; O 2.74 -1.09 -0.62; Ga -2.36 -1.95 0.23; O 1.36 -0.89 2.60; O -1.58 -1.91 1.87; O -0.81 1.43 2.67; Zn -0.57 -0.69 3.01; O 1.09 -2.93 0.52; O -0.31 3.14 0.57; Ga 3.02 0.81 -0.71; O 2.94 1.07 1.09; O -1.65 0.52 -2.86; Zn 0.78 3.16 -1.06; O 1.01 -0.98 -3.18", "formation_energy_eV": {"r²SCAN": 4.38, "HSE06": 4.49, "DD-PBE0": 4.51, "HISS": 4.6}}, {"charge": "−1", "starting_structures": "25", "it_is": "a nitride ion", "its_anions": [{"atom": "N", "its_metals_(and_how_many_O_each_has)": "Ga at 1.91 Å (4 O), Zn at 1.91 Å (3 O), Ga at 1.94 Å (3 O), In at 2.21 Å (5 O)", "Bader_charge_e": -1.59}], "from_the_chosen_site_Å": 0.48, "film's_change": {"furthest_move": "Ga by 0.70 Å", "move_over_0.5_Å": "1 Ga, 1 Zn and 1 O", "bonds_broken": "2 Ga–O and 1 Zn–O", "bonds_made": "3 Zn–O"}, "atoms_within_3.5_Å_xyz": "N 0.00 0.00 0.00; Ga 1.64 -0.65 0.73; Zn 0.23 0.28 -1.88; Ga -1.47 -1.26 0.13; In -1.22 1.75 0.58; O -2.67 0.19 -0.22; O 1.41 -2.51 0.56; O -1.59 -1.60 1.95; Zn -0.39 -0.42 2.99; O 1.54 -0.54 2.65; O 1.82 1.81 -1.85; O 2.98 -0.76 -0.78; O -0.53 1.79 2.64; O -1.34 0.83 -2.86; O 2.91 1.15 0.99; O -1.37 -2.96 -0.76; O -0.01 3.46 0.52", "its_own_atoms'_wavenumbers_cm⁻¹": [690, 601, 496], "formation_energy_eV": {"r²SCAN": 3.37, "HSE06": 3.1, "DD-PBE0": 2.65, "HISS": 2.88, "HSE06, relaxed": 3.06}, "of_which_the_images'_correction_in_r²SCAN_eV": 0.1, "to_add_for_a_free_energy_eV": {"against": "1 bar of N₂ and 0.2 bar of O₂", "100 °C": -0.04}}], "between_the_charges'_forms_in_r²SCAN_Å": {"+1 and 0": 1.2, "+1 and −1": 0.9, "0 and −1": 0.4}, "levels_from_the_conduction_edge_eV": {"(+1/−1)": {"r²SCAN": -1.31, "HSE06": -1.56, "DD-PBE0": -2.05, "HISS": -2.0, "HSE06, relaxed": -1.6}, "(+1/0)": {"r²SCAN": -1.62, "HSE06": -1.72, "DD-PBE0": -2.25, "HISS": -2.28}, "(0/−1)": {"r²SCAN": -1.01, "HSE06": -1.4, "DD-PBE0": -1.86, "HISS": -1.73}}, "those_levels_over_the_valence_edge_eV": {"(+1/−1)": {"r²SCAN": 0.46, "HSE06": 1.38, "DD-PBE0": 2.02, "HISS": 1.87, "HSE06, relaxed": 1.4}, "(+1/0)": {"r²SCAN": 0.16, "HSE06": 1.22, "DD-PBE0": 1.83, "HISS": 1.6}, "(0/−1)": {"r²SCAN": 0.77, "HSE06": 1.54, "DD-PBE0": 2.21, "HISS": 2.14}}, "correlation_energy_U,_the_second_electron's_level_less_the_first's_eV": {"r²SCAN": 0.61, "HSE06": 0.32, "DD-PBE0": 0.38, "HISS": 0.55}, "stablest_of_these_charges_at_the_conduction_edge,_before_any_hop": {"r²SCAN": "−1", "HSE06": "−1", "DD-PBE0": "−1", "HISS": "−1", "HSE06, relaxed": "−1"}, "those_methods_agree_on_it": true, "formation_energy_of_this_site's_bare_vacancy,_before_any_settling_elsewhere,_by_charge_eV": {"+2": {"r²SCAN": 4.24, "HSE06": 4.5, "DD-PBE0": 5.49, "HISS": 5.56, "HSE06, relaxed": 4.58}, "0": {"r²SCAN": 3.83, "HSE06": 3.66, "DD-PBE0": 3.75, "HISS": 4.11, "HSE06, relaxed": 3.65}}, "energy_of_filling_it_from_½N₂,_with_electrons_at_the_conduction_edge_eV": {"from charge 0 to −1": {"r²SCAN": -0.46, "HSE06": -0.56, "DD-PBE0": -1.1, "HISS": -1.23, "HSE06, relaxed": -0.6}, "from charge +2 to −1": {"r²SCAN": -0.87, "HSE06": -1.4, "DD-PBE0": -2.84, "HISS": -2.68, "HSE06, relaxed": -1.53}}, "notes": ["At charge 0, relaxing in HSE06 led to another structure, with a move of 0.6 Å, so that has no value."], "note_on_the_runs": "A run of rough relaxations has up to four, with the time of all and the steps of the longest.", "run_times": ["rough r²SCAN relaxations of a search, in our DFT code, 32 runs (168 atoms): 102 to 2,248 s each on 4 vCPUs (AMD EPYC, Intel Xeon).", "relaxations with a learned potential, and not DFT, 2 runs (168 atoms): 3 to 6 s each on one shared H100.", "r²SCAN relaxation and single point, in our DFT code, 7 runs (168 atoms): 153 to 866 s each on 8 vCPUs (AMD EPYC, Intel Xeon).", "single points in HSE06, DD-PBE0, HISS, with the search for lower states, in our DFT code, 3 runs (168 atoms): 42 to 93 s each on one H100.", "HSE06 relaxation and single point, in our DFT code, 3 runs (168 atoms): 33 to 50 s each on one H100.", "r²SCAN force constants by finite differences, in our DFT code, 3 runs (168 atoms): 262 to 1,016 s each on 8 vCPUs (Intel Xeon).", "the molecule N₂ in each method, with its modes, in our DFT code (2 atoms): 301 s on 8 vCPUs (Intel Xeon).", "the molecule O₂ in each method, in our DFT code (2 atoms): 68 s on one H200.", "rough r²SCAN relaxations of a search, in our DFT code (168 atoms): 55 s on 8 vCPUs (AMD EPYC).", "single points in HSE06, DD-PBE0, HISS, with the search for lower states, in our DFT code (168 atoms): 39 s on one H200.", "HSE06 relaxation and single point, in our DFT code (168 atoms): 19 s on one H200.", "single points in r²SCAN, HSE06, DD-PBE0, HISS, with the search for lower states, in our DFT code (168 atoms): 130 s on one H200.", "single points in HSE06, with the search for lower states, in our DFT code (168 atoms): 36 s on one H200."]}